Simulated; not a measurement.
{"formula": "Ti2FeB2", "space_group": "Cmmm", "property": "altermagnetism and spin splitting", "method": {"name": "r²SCAN", "program": "dft", "known_error": "Its classing of a given order agreed with a second analysis for all 137 antiferromagnets in our tests, so it is as sure as the calculated order and structure."}, "notes": ["The remaining notes are on the crystal's structure and ground state.", "r²SCAN puts the magnetic metals Cr, Fe and Co too low in energy beside many of their compounds, so one that has been made can seem unstable, most of all where that element is among its competing phases.", "r²SCAN can give a metal moments that are too large, or that the real one lacks, and can choose the wrong order."], "values": {"is_altermagnet": false, "largest_spin_moment_within_a_sphere_μB": 1.46}, "structure": {"cell": {"a": 3.021, "b": 10.93, "c": 3.161}, "sites": [["Ti", "4i", 0, 0.1332, 0], ["Fe", "2c", 0.5, 0, 0.5], ["B", "4j", 0, 0.2929, 0.5]], "relaxed_in": "r²SCAN", "starting_structure": "a calculated one from the Open Quantum Materials Database"}, "ground_state": {"method": "r²SCAN", "program": "dft", "energy_above_hull_meV_per_atom": 34, "magnetic_order": "antiferromagnetic"}, "notes_on_the_results": {"notes": ["In the calculated order, spins are parallel out to 4.37 Å, and opposed in all of the Fe–Fe pairs at 5.67 Å and in none at 6.04 Å. The real crystal's pattern can be another.", "It isn't an altermagnet, since a translation takes one spin's atoms to the other's, which makes the two spins' bands the same at every k-point. None of the orders that were searched is one.", "The remaining notes are on the crystal's structure and ground state.", "Another structure of this formula, one from Alexandria in space group P4/mbm, lies 18 meV per atom below the crystal."]}}